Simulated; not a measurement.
{"formula": "Sr3Se2S", "space_group": "P-3m1", "property": "band gap under pressure", "method": {"name": "r²SCAN+rVV10, from cells of slightly less and more volume with the shape and atoms relaxed, at 0 K", "program": "dft", "known_error": "In our tests of r²SCAN on nine mostly stiff crystals without moments, the gap's dE/d ln V was on average 1.0 eV from the measured one and its dE/dP 7 meV per GPa, though a soft crystal's error per GPa can be many times that."}, "notes": ["The remaining notes are on the crystal's structure and ground state.", "The gap in r²SCAN+rVV10 is typically 20 to 30% too narrow, by our tests."], "values": {"gap_slope_with_pressure_meV_per_GPa": -43.8, "gap_slope_with_log_volume_eV": 2.15, "least_direct_gap_slope_with_log_volume_eV": 1.86, "hydrostatic_bulk_modulus_GPa": 49.1}, "structure": {"cell": {"a": 4.359, "c": 10.686}, "sites": [["Sr", "1a", 0, 0, 0], ["Sr", "2d", "1/3", "2/3", 0.3406], ["Se", "2d", "1/3", "2/3", 0.8297], ["S", "1b", 0, 0, 0.5]], "relaxed_in": "r²SCAN+rVV10", "starting_structure": "a calculated one from the Open Quantum Materials Database"}, "ground_state": {"method": "r²SCAN+rVV10", "program": "dft", "energy_above_hull_meV_per_atom": 5, "band_gap_eV": 2.61, "magnetic_order": "none"}, "notes_on_the_results": {"notes": ["With 2% less and more volume (steps of 0.02 in ln V), and the shape and atoms relaxed, the pressure changes by +1.02 and −0.94 GPa, which is a bulk modulus of 49.1 GPa. Each 1% of volume changes a by 0.34% and c by 0.33%.", "The r²SCAN+rVV10 gap changes by −44 meV when squeezed and by +42 meV when stretched, so dE/d ln V is 2.15 eV and dE/dP is −43.8 meV per GPa.", "The least direct gap changes by −39 meV when squeezed and by +36 meV when stretched, so its dE/d ln V is 1.86 eV and its dE/dP is −37.8 meV per GPa."]}, "run_times": {"this_property": ["r²SCAN+rVV10 relaxation in a fixed cell, 5 runs (6 atoms, 243 k-points): from 5 s (1 step) to 9 s (2 steps) on 16 vCPUs (AMD EPYC), summing to 32 s.", "r²SCAN+rVV10 single point with band energies, 3 runs (6 atoms, 81 k-points, bands at 34 k-points): 9 to 12 s each on 4 vCPUs (AMD EPYC), summing to 31 s.", "Together these used 11 vCPU-minutes."]}}